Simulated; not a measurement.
{"material": "amorphous Ga₀.₆Zr₀.₄O₁.₇ on 4H-SiC", "family": "amorphous insulators on GaN and silicon carbide", "design": {"channel": "4H-SiC", "host": "Ga", "guest": "Zr", "share": 0.4, "nitrogen": 0}, "what": "one cell of amorphous Ga₀.₆Zr₀.₄O₁.₇", "formula": "Ga24Zr16O68", "method": "Quenched from the melt with the learned potential PET-MAD, which also gave the vibrations, and relaxed with its cell in r²SCAN (our DFT code). The gap with vibrations is from one snapshot, so its difference from the gap at rest is noisy. A gap is at Γ. It passes over one filled level for every 20 anions, and up to as many empty ones that are spread over fewer than ten atoms. The optical permittivity is from r²SCAN in VASP.", "check_against_measurements": {"summary": "Barriers for holes were compared with 18 photoemission values from three groups, mostly of simple oxides on GaN. A change of insulator within one group's values was 0.63 eV off, against 1.03 eV for predicting no change, but among the metal oxides alone it was hardly better than predicting no change. Barriers for electrons failed the same check (1.6 eV off, no better than no change), and oxynitrides, the interface's own dipole and the other properties are unchecked.", "properties": {"barrier for holes": {"bar": "missed, with an error in a change of 0.63 eV, where 0.5 was allowed and predicting no change gives 1.03", "least_change_taken_as_resolved": "0.65 eV"}}, "failed": {"barrier for electrons": "an error in a change of 1.63 eV, against a bar of 0.50 and 1.60 for predicting no change"}}, "known_limit": "Against 12 measured cases on GaN and SiC, ten of this method's conduction edges were within about 0.8 eV, as often high as low. MgO's was about 3 eV too low, and that of an oxide of Al and Ti 1.5 eV too high. So a change in the barrier for electrons between insulators was no better than predicting none.", "caveats": ["By our own rule, a cell is partly crystallised if its cations' strongest Bragg peak is over half a perfect crystal's. Glassy ones have 0.15 to 0.4 of it, and some lie between.", "The hybrid's gaps of these glasses can miss those of real films by about 2 eV either way. Silica's is 9.9 eV against a measured 8.9 (Afanas'ev and Stesmans, 2000), and MgO's barriers on GaN are 2.3 eV for holes and 0.1 for electrons, against a measured 1.2 and 2.8 (Supardan and colleagues, 2019)."], "quench_ps": 13.8, "partly_crystallised": false, "density_g_cm3": 4.818, "optical_permittivity_zz": 3.676, "gap_ev": {"r2scan": 3.516, "hse06": 4.628, "dielectric_dependent_pbe0": 5.587, "dielectric_dependent_pbe0_with_vibrations": 5.335}, "cations": {"Ga": {"anions_around": 4.458, "median_bond_angstrom": 1.888}, "Zr": {"anions_around": 6.125, "median_bond_angstrom": 2.127}}, "largest_force_left_ev_angstrom": 0.05, "structure_from_learned_potential": {"lattice_angstrom": [[11.353, 0.0, 0.0], [0.0, 11.353, 0.0], [0.0, 0.0, 11.353]], "sites_fractional": [["Ga", 0.4658, 0.3627, 0.1774], ["O", 0.41, 0.5021, 0.2587], ["O", 0.8177, 0.3679, 0.0193], ["Ga", 0.3662, 0.7314, 0.9051], ["Zr", 0.8628, 0.1276, 0.5301], ["O", 0.467, 0.0693, 0.2316], ["O", 0.0332, 0.7312, 0.1589], ["Zr", 0.2287, 0.4346, 0.2899], ["O", 0.371, 0.4251, 0.7756], ["O", 0.6333, 0.5251, 0.9236], ["O", 0.1272, 0.4944, 0.7048], ["O", 0.8456, 0.5175, 0.4868], ["O", 0.4142, 0.6811, 0.4071], ["O", 0.5692, 0.2855, 0.2827], ["Zr", 0.9413, 0.8271, 0.5875], ["Ga", 0.9326, 0.6464, 0.0637], ["Zr", 0.6029, 0.6193, 0.0696], ["O", 0.8807, 0.2245, 0.6968], ["Ga", 0.6849, 0.3995, 0.2782], ["Ga", 0.346, 0.3439, 0.9224], ["O", 0.8569, 0.9262, 0.0319], ["Ga", 0.3251, 0.1303, 0.2112], ["Ga", 0.0591, 0.6909, 0.3205], ["Zr", 0.5409, 0.4969, 0.7567], ["O", 0.661, 0.7747, 0.9725], ["O", 0.0215, 0.994, 0.5669], ["O", 0.4243, 0.6631, 0.0504], ["Zr", 0.0628, 0.1427, 0.2452], ["O", 0.5633, 0.8836, 0.6943], ["O", 0.6173, 0.5113, 0.3745], ["O", 0.22, 0.0862, 0.3323], ["O", 0.8375, 0.3719, 0.2765], ["Ga", 0.8264, 0.0917, 0.0467], ["Ga", 0.6249, 0.8212, 0.3444], ["O", 0.5226, 0.507, 0.5761], ["Zr", 0.1751, 0.95, 0.6433], ["O", 0.618, 0.4526, 0.1361], ["O", 0.1264, 0.7774, 0.5702], ["O", 0.9698, 0.652, 0.6597], ["Zr", 0.6577, 0.3367, 0.9619], ["Ga", 0.2714, 0.4492, 0.632], ["O", 0.5533, 0.7403, 0.2222], ["Ga", 0.2225, 0.923, 0.3427], ["Ga", 0.9005, 0.9226, 0.3372], ["Zr", 0.8462, 0.6355, 0.7757], ["Zr", 0.9512, 0.4105, 0.3957], ["O", 0.3509, 0.0561, 0.6665], ["Ga", 0.4118, 0.9299, 0.7418], ["O", 0.7255, 0.177, 0.4432], ["O", 0.2225, 0.5899, 0.1804], ["Zr", 0.6904, 0.5828, 0.5202], ["Ga", 0.7572, 0.8263, 0.1014], ["Ga", 0.4526, 0.5184, 0.4253], ["O", 0.4876, 0.6684, 0.8109], ["Ga", 0.5836, 0.8029, 0.8352], ["O", 0.479, 0.3199, 0.018], ["O", 0.2869, 0.1982, 0.8924], ["O", 0.6099, 0.3409, 0.7964], ["O", 0.2087, 0.7457, 0.351], ["O", 0.7471, 0.0462, 0.6602], ["O", 0.2804, 0.861, 0.1822], ["O", 0.8, 0.7982, 0.7011], ["O", 0.0439, 0.8485, 0.7537], ["O", 0.95, 0.7754, 0.4031], ["O", 0.3264, 0.2929, 0.23], ["O", 0.2881, 0.6214, 0.6194], ["O", 0.2508, 0.4133, 0.0262], ["O", 0.0761, 0.5344, 0.3561], ["O", 0.1972, 0.1167, 0.1067], ["O", 0.1434, 0.0753, 0.7703], ["Zr", 0.1081, 0.1212, 0.9462], ["O", 0.0482, 0.2843, 0.8769], ["O", 0.8229, 0.9385, 0.4893], ["Zr", 0.1452, 0.6771, 0.7223], ["Zr", 0.6222, 0.1099, 0.306], ["O", 0.1039, 0.9292, 0.9806], ["O", 0.7591, 0.8758, 0.2568], ["O", 0.7294, 0.1592, 0.9281], ["O", 0.2818, 0.8266, 0.7368], ["O", 0.9768, 0.1479, 0.0845], ["O", 0.0912, 0.3144, 0.2906], ["O", 0.6718, 0.7528, 0.4855], ["O", 0.3043, 0.4419, 0.4598], ["O", 0.9814, 0.2923, 0.5218], ["O", 0.0622, 0.939, 0.2583], ["O", 0.2157, 0.6662, 0.907], ["Ga", 0.8067, 0.1176, 0.792], ["Ga", 0.9653, 0.8897, 0.8965], ["O", 0.6986, 0.5758, 0.6992], ["O", 0.9144, 0.4636, 0.798], ["O", 0.202, 0.2932, 0.6494], ["O", 0.9248, 0.7221, 0.9183], ["Ga", 0.27, 0.1769, 0.7347], ["O", 0.0237, 0.5174, 0.0303], ["Ga", 0.1862, 0.5547, 0.0239], ["Ga", 0.9514, 0.3957, 0.9461], ["Zr", 0.0208, 0.3401, 0.6996], ["Ga", 0.2868, 0.7371, 0.5019], ["O", 0.5929, 0.96, 0.4257], ["O", 0.7839, 0.6614, 0.1248], ["O", 0.9341, 0.0503, 0.8703], ["O", 0.2908, 0.9048, 0.4915], ["Ga", 0.125, 0.8674, 0.1241], ["O", 0.9323, 0.0887, 0.3527], ["O", 0.4432, 0.88, 0.896], ["Zr", 0.3641, 0.7003, 0.227], ["Ga", 0.6751, 0.9186, 0.5726], ["O", 0.726, 0.1058, 0.1712]]}, "structure_after_r2scan": {"lattice_angstrom": [[11.454, 0.132, 0.003], [0.132, 11.331, 0.028], [0.003, 0.028, 11.211]], "sites_fractional": [["Ga", 0.4664, 0.3596, 0.1772], ["O", 0.4114, 0.5001, 0.2582], ["O", 0.8181, 0.3683, 0.017], ["Ga", 0.3607, 0.7362, 0.9028], ["Zr", 0.8608, 0.1301, 0.5284], ["O", 0.4703, 0.0698, 0.229], ["O", 0.0338, 0.7313, 0.1575], ["Zr", 0.2308, 0.4326, 0.291], ["O", 0.3734, 0.4216, 0.7735], ["O", 0.6295, 0.5271, 0.9252], ["O", 0.1249, 0.4946, 0.7065], ["O", 0.8483, 0.5119, 0.4935], ["O", 0.4145, 0.6781, 0.4082], ["O", 0.5668, 0.2844, 0.2879], ["Zr", 0.9441, 0.8299, 0.5848], ["Ga", 0.933, 0.6473, 0.0641], ["Zr", 0.6046, 0.6173, 0.0744], ["O", 0.8794, 0.2279, 0.6963], ["Ga", 0.6852, 0.3913, 0.281], ["Ga", 0.3471, 0.3397, 0.9212], ["O", 0.857, 0.9255, 0.0341], ["Ga", 0.3263, 0.1279, 0.2109], ["Ga", 0.0619, 0.69, 0.3204], ["Zr", 0.5401, 0.4993, 0.757], ["O", 0.6618, 0.7727, 0.9721], ["O", 0.0237, 0.9942, 0.5629], ["O", 0.4259, 0.6652, 0.0502], ["Zr", 0.0646, 0.1431, 0.2467], ["O", 0.5629, 0.8857, 0.6969], ["O", 0.6201, 0.5099, 0.3728], ["O", 0.2219, 0.084, 0.333], ["O", 0.8381, 0.3736, 0.2739], ["Ga", 0.8288, 0.0931, 0.0482], ["Ga", 0.6249, 0.8228, 0.3454], ["O", 0.5267, 0.5056, 0.5756], ["Zr", 0.1743, 0.9489, 0.6438], ["O", 0.6189, 0.447, 0.1362], ["O", 0.1281, 0.7762, 0.5716], ["O", 0.9692, 0.6558, 0.6598], ["Zr", 0.6589, 0.3365, 0.9624], ["Ga", 0.27, 0.4479, 0.634], ["O", 0.5534, 0.7415, 0.2238], ["Ga", 0.2213, 0.9209, 0.3434], ["Ga", 0.8989, 0.9247, 0.334], ["Zr", 0.8438, 0.6393, 0.7734], ["Zr", 0.9524, 0.41, 0.3919], ["O", 0.3452, 0.0545, 0.6622], ["Ga", 0.4105, 0.9308, 0.7407], ["O", 0.7258, 0.1843, 0.4409], ["O", 0.2245, 0.5887, 0.1803], ["Zr", 0.6925, 0.5804, 0.5188], ["Ga", 0.7553, 0.826, 0.0993], ["Ga", 0.4556, 0.5149, 0.4252], ["O", 0.4822, 0.671, 0.8094], ["Ga", 0.5774, 0.8019, 0.8388], ["O", 0.4801, 0.3175, 0.0163], ["O", 0.2863, 0.1957, 0.891], ["O", 0.6156, 0.3436, 0.7941], ["O", 0.2089, 0.7428, 0.3517], ["O", 0.7486, 0.0486, 0.6603], ["O", 0.28, 0.86, 0.1817], ["O", 0.7971, 0.8037, 0.6921], ["O", 0.0425, 0.85, 0.7541], ["O", 0.9515, 0.776, 0.4011], ["O", 0.3282, 0.2908, 0.2305], ["O", 0.2869, 0.6193, 0.6245], ["O", 0.2495, 0.4104, 0.0238], ["O", 0.0755, 0.5333, 0.3555], ["O", 0.1977, 0.1167, 0.1067], ["O", 0.1401, 0.0778, 0.768], ["Zr", 0.1081, 0.1215, 0.9464], ["O", 0.0475, 0.2854, 0.8754], ["O", 0.8244, 0.9416, 0.487], ["Zr", 0.142, 0.6754, 0.7255], ["Zr", 0.6222, 0.1081, 0.308], ["O", 0.1029, 0.9297, 0.98], ["O", 0.7573, 0.8764, 0.2557], ["O", 0.7279, 0.1601, 0.9302], ["O", 0.2817, 0.8267, 0.7437], ["O", 0.9775, 0.1487, 0.0856], ["O", 0.095, 0.3142, 0.291], ["O", 0.6754, 0.7509, 0.4844], ["O", 0.3064, 0.4422, 0.4613], ["O", 0.982, 0.2897, 0.5188], ["O", 0.0639, 0.939, 0.259], ["O", 0.2134, 0.6669, 0.9087], ["Ga", 0.8055, 0.122, 0.792], ["Ga", 0.9647, 0.8919, 0.8977], ["O", 0.6951, 0.583, 0.7006], ["O", 0.9119, 0.4678, 0.7969], ["O", 0.1983, 0.2947, 0.6462], ["O", 0.9234, 0.7232, 0.9165], ["Ga", 0.2658, 0.1767, 0.7319], ["O", 0.0241, 0.5169, 0.0307], ["Ga", 0.1851, 0.5529, 0.0243], ["Ga", 0.9509, 0.3975, 0.9458], ["Zr", 0.0176, 0.3418, 0.6967], ["Ga", 0.2871, 0.7327, 0.5038], ["O", 0.5964, 0.9612, 0.4299], ["O", 0.7847, 0.6602, 0.1249], ["O", 0.9328, 0.0539, 0.8728], ["O", 0.2903, 0.9004, 0.4928], ["Ga", 0.1256, 0.8656, 0.1239], ["O", 0.9309, 0.0903, 0.3491], ["O", 0.4402, 0.8832, 0.8987], ["Zr", 0.3651, 0.6988, 0.2264], ["Ga", 0.6824, 0.913, 0.5803], ["O", 0.7285, 0.111, 0.1735]]}, "run_times": ["r²SCAN and HSE06 on the channel's crystal in our DFT code (8 atoms): 8 s on 16 vCPUs (Intel Xeon).", "melt, quench and vibrations of the glass with PET-MAD, 6 runs (108 atoms): 845 to 2,530 s each on 4 vCPUs (AMD EPYC, Intel Xeon).", "r²SCAN relaxation of the glass in our DFT code, 6 runs (108 atoms): 100 to 278 s each on 16 vCPUs (AMD EPYC, Intel Xeon).", "levels of the glass in our DFT code, once with HSE06 and twice with dielectric-dependent PBE0, 6 runs (108 atoms): 224 to 487 s each on 16 vCPUs (AMD EPYC, Intel Xeon).", "melt and quench of the insulator on the channel with PET-MAD, 10 runs (288 atoms): 808 to 1,857 s each on 16 vCPUs (AMD EPYC, Intel Xeon).", "r²SCAN relaxation of the stack in our DFT code, 10 runs (384 atoms): 183 to 539 s each on 16 vCPUs (AMD EPYC, Intel Xeon)."]}